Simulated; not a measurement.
{"formula": "BaTiGeO5", "space_group": "C2/c", "property": "Seebeck coefficient against doping and temperature", "of": {"carriers": "electrons"}, "method": {"name": "Boltzmann equation at a constant relaxation time, on HSE06's bands with spin–orbit coupling, as our own script fitted them to its levels and r²SCAN's", "program": "The DFT code and BoltzTraP2 26.3.1", "known_error": "In our only tests with gaps over 1 eV in r²SCAN, on three oxides and TiCoSb, whose gaps reach 2.2 eV, it fell short of all 14 measured coefficients, typically by a third."}, "notes": ["BoltzTraP2 interpolated the bands from 196 k-points that symmetry leaves distinct, and misses further points near the edges by about 2 meV.", "Each mass is that of one parabolic band with as many electrons and the same conductivity or Seebeck coefficient.", "The values without an axis are for grains of all orientations side by side. In so low a symmetry the axes are the conductivity's principal ones, which are found anew at each doping and temperature.", "While one sign of carrier conducts, the coefficient depends on how the relaxation time changes with energy, and not on its length. The second set of values has scattering in proportion to the density of states, which in doped crystals missed measurements by more, nearly always falling short, and sometimes had the wrong sign.", "Doping only moves the Fermi level in the static crystal's bands, which is crude at 10²¹ per cm³. Phonon drag and polarons are left out, and whether the crystal can be so doped or so heated isn't calculated.", "The remaining notes are on the crystal's structure and ground state.", "In a wide-gap oxide of Ti, V, Nb, Ta, Mo or W, the gap in r²SCAN is typically 0 to 15% below the measured edge of absorption, by our tests."], "caution": "Some of these results are doubtful; see the notes after them.", "structure": {"cell": {"a": 6.971, "b": 9.321, "c": 7.29, "beta": 113.1}, "sites": [["Ba", "4e", 0, 0.3322, 0.25], ["Ti", "4a", 0, 0, 0], ["Ge", "4e", 0, 0.6919, 0.25], ["O", "4e", 0, 0.0511, 0.25], ["O", "8f", 0.0903, 0.1993, 0.6025], ["O", "8f", 0.1985, 0.4225, 0.9094]], "relaxed_in": "r²SCAN", "starting_structure": "a calculated one from the Alexandria database"}, "values": {"net_doping_per_cm3": [1e+18, 1e+19, 1e+20, 1e+21], "seebeck_coefficient_microvolt_per_K": {"300 K": [-562, -367, -196, -81], "600 K": [-692, -494, -302, -132], "900 K": [-751, -553, -357, -172]}, "seebeck_coefficient_with_scattering_by_density_of_states_microvolt_per_K": {"300 K": [-468, -273, -99, -37], "600 K": [-591, -393, -205, -79], "900 K": [-667, -469, -276, -114]}, "seebeck_coefficient_by_axis_microvolt_per_K": {"best conducting": {"300 K": [-577, -382, -211, -90], "600 K": [-708, -510, -316, -140], "900 K": [-760, -562, -365, -176]}, "second": {"300 K": [-534, -338, -164, -38], "600 K": [-642, -445, -252, -82], "900 K": [-712, -514, -319, -149]}, "third": {"300 K": [-522, -326, -148, -26], "600 K": [-626, -428, -235, -70], "900 K": [-697, -499, -304, -139]}}, "conductivity_over_relaxation_time_1e18_per_ohm_m_s": {"300 K": [0.021, 0.21, 2.0, 15], "600 K": [0.016, 0.16, 1.6, 13], "900 K": [0.013, 0.13, 1.3, 12]}, "conductivity_over_relaxation_time_by_axis_1e18_per_ohm_m_s": {"best conducting": {"300 K": [0.044, 0.44, 4.2, 38], "600 K": [0.038, 0.38, 3.8, 34], "900 K": [0.033, 0.33, 3.3, 30]}, "second": {"300 K": [0.012, 0.11, 0.96, 4.8], "600 K": [0.0064, 0.063, 0.59, 3.5], "900 K": [0.0042, 0.042, 0.4, 2.9]}, "third": {"300 K": [0.0086, 0.084, 0.68, 2.5], "600 K": [0.0042, 0.041, 0.37, 1.9], "900 K": [0.0025, 0.025, 0.24, 1.6]}}, "fermi_level_above_the_conduction_band_bottom_eV": {"300 K": [-0.1, -0.04, 0.03, 0.15], "600 K": [-0.27, -0.15, -0.03, 0.12], "900 K": [-0.48, -0.3, -0.12, 0.09]}, "conductivity_mass_in_electron_masses": {"300 K": [1.3, 1.3, 1.4, 1.9], "600 K": [1.7, 1.7, 1.8, 2.1], "900 K": [2.1, 2.1, 2.2, 2.4]}, "seebeck_mass_in_electron_masses": {"300 K": [1.7, 1.7, 2.0, 2.8], "600 K": [2.3, 2.3, 2.4, 2.5], "900 K": [2.5, 2.5, 2.5, 2.5]}, "highest_power_factor_over_relaxation_time_1e10_W_per_m_K2_s": {"300 K": 11, "600 K": 24, "900 K": 34}, "doping_at_that_power_factor_per_cm3": {"300 K": 5e+20, "600 K": 7e+20, "900 K": 1e+21}, "seebeck_coefficient_at_that_power_factor_microvolt_per_K": {"300 K": -112, "600 K": -158, "900 K": -172}, "gap_of_these_bands_eV": 4.26}, "ground_state": {"method": "r²SCAN", "program": "dft", "energy_above_hull_meV_per_atom": 33, "magnetic_order": "none"}, "notes_on_the_results": {"notes": ["The bands are r²SCAN's, corrected by a fit to HSE06's own levels at 40 k-points. Near the edges the fit misses a point that is left out of it by about 7 meV, on average.", "The bands have a gap of 4.26 eV, against a gap of 3.10 eV in r²SCAN with spin–orbit coupling.", "Within 0.3 eV of their bottom, the conduction bands have minima at Γ (one valley).", "The highest power factor is sought among the dopings of 10¹⁷ to 10²¹ per cm³ that give the coefficient the carriers' own sign, and leave the Fermi level within 0.5 eV of the gap. At 900 K it is still rising at one of those limits."]}, "run_times": {"this_property": ["r²SCAN+SOC single point with band energies, 5 runs (16 atoms, 45 k-points): from 15 s (bands at 4 k-points) to 67 s (bands at 54 k-points) on 16 vCPUs (Intel Xeon), summing to 3.5 min.", "Gaussian-process model of a hybrid's correction to the bands, 3 runs: 1 to 2 s each on 4 vCPUs (AMD EPYC), summing to 5 s.", "HSE06+SOC single point with band energies, 3 runs (16 atoms, 3×3×3 k-mesh, light settings): from 1.7 min to 2.5 min (both of those: bands at 9 k-points) on 16 vCPUs (Intel Xeon), summing to 6.6 min.", "BoltzTraP2, band interpolation and Boltzmann transport (16 atoms, 16 bands, 196 irreducible k-points): 6 s on 4 vCPUs (AMD EPYC).", "BoltzTraP2, band interpolation and search for valleys (16 atoms, 16 bands, 196 irreducible k-points): 2 s on 4 vCPUs (AMD EPYC).", "Together these used 2.7 vCPU-hours."]}}